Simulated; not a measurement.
{"formula": "HgZnNi2F8", "space_group": "Cmmm", "property": "refractive index and optical absorption", "method": {"name": "r²SCAN+U by independent particles, moved to HSE06's gap, without excitons, local fields, phonons or spin–orbit coupling", "program": "dft", "known_error": "We have no test on magnets, and in our tests on 54 other crystals with direct gaps over 1.2 eV, it missed the refractive index measured below the gap by 3% on average."}, "notes": ["In a magnet one shift for all transitions is crude, and those within an ion's own shell, which colour many such crystals, are missing. If p, d or f levels of Hg form a band edge, spin–orbit coupling mixes them, which can brighten a weak or forbidden transition, though not one that parity forbids, and can shrink the spread between polarisations.", "Spin–orbit coupling, which is left out, narrows the band gap by an estimated 0.08 eV, and may move the onsets by as much.", "The onsets share the error of HSE06's gap. In our tests on 44 magnetic insulators of 3d metals, HSE06 missed the measured gap, mostly an edge of absorption, by 0.7 eV on average, and was usually too wide.", "The remaining notes are on the crystal's structure and ground state.", "In our tests on five chlorides and bromides, the gap in r²SCAN with a U was up to 1.5 eV too narrow. We have tested no fluoride, whose gap may be several eV too narrow.", "r²SCAN+U can choose the wrong magnetic order, or give one to a crystal that really has none."], "structure": {"cell": {"a": 6.785, "b": 6.874, "c": 6.454}, "sites": [["Hg", "2a", 0, 0, 0], ["Zn", "2d", 0, 0, 0.5], ["Ni", "4l", 0, 0.5, 0.261], ["F", "4i", 0, 0.3261, 0], ["F", "4j", 0, 0.3052, 0.5], ["F", "8o", 0.208, 0, 0.2783]], "relaxed_in": "r²SCAN+U (U = 2.4 eV on Ni)", "starting_structure": "a calculated one from the Alexandria database"}, "values": {"refractive_index_at_long_wavelengths": 1.59, "electronic_permittivity": 2.53, "refractive_index_at_589_nm": 1.61, "refractive_index_at_589_nm_by_polarisation": {"along a": 1.6, "along b": 1.6, "along c": 1.63}, "birefringence_at_long_wavelengths": 0.028, "birefringence_at_589_nm": 0.029, "abbe_number": 49, "onset_of_direct_absorption_at_1_per_μm_eV": 5.21, "onset_above_band_gap_eV": 0.97, "onset_of_direct_absorption_at_10_per_μm_eV": 5.93, "direct_absorption_at_589_nm_per_μm": 0, "efficiency_of_an_ideal_solar_cell_0.5_μm_thick_by_direct_absorption_percent": 0.0}, "ground_state": {"method": "r²SCAN+U", "program": "dft", "energy_above_hull_meV_per_atom": 44, "magnetic_order": "antiferromagnetic"}, "notes_on_the_results": {"notes": ["Every transition is moved up by 1.26 eV, which makes the least direct gap 4.24 eV, as in HSE06. That is also its band gap.", "The transition across r²SCAN+U's least direct gap is forbidden or nearly so: its Kane energy 2|p|²/m is under 0.01 eV. The first transition at that point whose mean Kane energy is 1 eV or more lies 1.83 eV higher.", "Direct absorption that is under 1 per μm, but can still matter in a thick piece, begins at the least direct gap of 4.24 eV.", "Some polarisation reaches 1 per μm at 5.14 eV, and at 5.40 eV all of them do, a spread of 0.26 eV. By axis, it is first reached at 5.14 eV along a, 5.17 eV along b and 5.40 eV along c.", "Up to 11 eV, the mean ε₂, smoothed by 0.1 eV, has peaks of 1.3 at 6.5 eV, 1.3 at 7.1 eV and 1.7 at 9.2 eV."]}, "run_times": {"this_property": ["HSE06 single point with band energies (24 atoms, 30 k-points, bands at 6 k-points, spin-polarised): 85 s on 16 vCPUs (Intel Xeon).", "r²SCAN+U single point with independent-particle optics (24 atoms, 128 k-points, 212 bands, k·p interpolation between the k-points, spin-polarised): 2.4 min on 16 vCPUs (Intel Xeon).", "r²SCAN+U single point with independent-particle optics (24 atoms, 128 k-points, 1 k-point for the optics, 57 empty bands, spin-polarised): 42 s on 16 vCPUs (Intel Xeon).", "Together these used 72 vCPU-minutes."]}}